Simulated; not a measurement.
{"material": "amorphous SiO₂/largely crystalline HfO₂ with an oxide layer of 75% Sr and 25% Ho", "family": "dipole layers between amorphous silica and largely crystalline hafnia", "design": {"dopant": "Sr", "codopant": "Ho", "share": 25}, "added_cations_1e14_per_cm2": {"Ho": 1.81, "Sr": 5.44}, "method": "Learned potentials made this structure. NEP89 quenched the two films, and PET-MAD relaxed them, and then, with every mass set to 25 u, melted the middle of the stack at 5000 K, held it at 3200 K for 4.5 ps, cooled it to 1400 K in 9 ps and then to 100 K, and relaxed it. r²SCAN in our DFT code at 500 eV (PAW, Γ point, dipole correction) then relaxed it for up to 12 steps, towards 0.12 eV/Å. Atoms tagged 0 stayed where the potentials put them, and those tagged 2 moved as one body. The undoped stacks' and crystalline oxides' values were calculated beforehand in our DFT code, with the same PAW files. A threshold shift is the vacuum step of a blank, which is the same stack with a layer of HfO₂, less this stack's. The learned potential is poor for open 4f shells, so it melted Y in place of Ho, and only the DFT relaxation tells the two apart. There Ho is trivalent, with its 4f electrons held in the core, so their levels are left out of the gap.", "check_against_measurements": "This method missed its check: for six elements, differences between mean shifts were 0.32 V off, where 0.25 was allowed and predicting no change gives 0.44. That supports a large change's direction, and not its size. The other quantities are unchecked. No measured shift was compared for Ho. Measured with Sr alone, in other stacks: the most negative of five caps of unknown dose (Kirsch et al., Applied Physics Letters, 2008), whose shifts were 0.25 to 0.6 V in size (Sivasubramani et al., VLSI Symposium 2007).", "limits": "There is no silicon channel, gate metal or fixed charge, and the layer was put at the interface by hand. The potentials have no explicit long-range electrostatics. PET-MAD's energies favour large dipoles more than r²SCAN's do, so it probably exaggerates differences between layers. The slab's free faces can set its gap. The melt's height is fixed by an assumed volume for each oxide, which the added thickness mostly repeats.", "note": "This is one small glass. Its step scatters from glass to glass by 0.6 to 1.2 V, depending on the layer, so only the mean of many is a prediction. A state's shares are as our DFT code divides it among the atoms, and another division would give other shares.", "caution": "Some of these results are doubtful; see the notes after them.", "zero_of_the_shifts": "The blank only adds HfO₂ to HfO₂, which should shift nothing, yet its vacuum step lies 0.26 ± 0.05 V from that of the stack with no layer, for an unknown cause. So the zero of these shifts is unsure by about that much, and those from the blank were mostly more negative than the measured ones.", "threshold_shift_of_all_cells_V": {"mean": -0.954, "standard_error": 0.081, "cells": 128, "mean_from_the_stack_with_no_layer": -0.689}, "r2SCAN": {"vacuum_step_hafnia_less_silica_eV": -0.655, "slab_gap_eV": 3.956, "highest_filled_state_shares": {"O": 0.94, "Si": 0.0, "Hf": 0.04, "Sr": 0.02, "Ho": 0.01}, "lowest_empty_state_shares": {"O": 0.59, "Si": 0.09, "Hf": 0.19, "Sr": 0.12, "Ho": 0.0}, "threshold_shift_V": -1.272, "largest_force_left_eV_per_angstrom": 0.061, "dopants": {"Ho": {"effective_coordination_number": 6.28, "oxygen_bond_angstrom": 2.304, "share_of_its_oxygens_on_Si": 0.47, "share_of_its_oxygens_on_Hf": 0.53}, "Sr": {"effective_coordination_number": 5.39, "oxygen_bond_angstrom": 2.551, "share_of_its_oxygens_on_Si": 0.58, "share_of_its_oxygens_on_Hf": 0.46}}, "Si_O_Si_bridges": 42, "oxygens_on_one_Si": 12, "O_O_bonds": 0}, "structure_from_the_learned_potentials": {"cell_angstrom": [10.5, 10.5, 29.0], "elements": "O O O O Si O O Si Si Si O O Si O O O O Si Si O O O O O Si Si O Si O O O O O Si Si Si O Si Si Si Si O O O O O O Si O O O O O O O O O O Si Si Si O O Si O O Si O O O Si O O O O O Hf O O Hf O O O O Hf O O O O O O O Hf O Hf O Hf O O Hf O O Hf Hf Hf Hf O Hf Hf O O Hf O O Hf O O O O O O Hf Hf O Hf O O O O O Hf Hf Hf O O Hf O Hf O O Hf O O O O Sr Sr Sr O O O O Ho O O Sr Ho O O Sr Sr", "tags": "10110100000110001001000101100101011111111000110110010101111011101001000121111222212212211111221112221112111221121212212121112112121222221221122211111111111111111", "positions_angstrom": [[0.608, 8.107, 9.778], [8.428, 9.501, 7.343], [1.204, 2.578, 9.555], [0.542, 8.146, 15.345], [6.46, 1.243, 5.866], [0.315, 6.025, 13.309], [7.334, 5.438, 5.583], [0.918, 10.482, 6.38], [5.293, 10.36, 8.111], [8.407, 6.592, 6.042], [3.147, 2.494, 5.949], [9.485, 4.776, 15.276], [9.257, 5.658, 13.965], [2.041, 4.934, 5.919], [6.105, 4.55, 7.833], [6.341, 0.931, 7.459], [5.446, 10.248, 9.714], [0.314, 2.493, 8.193], [7.405, 8.448, 8.038], [2.139, 10.274, 9.824], [0.814, 1.424, 7.103], [8.409, 8.034, 5.211], [5.873, 8.886, 7.65], [4.86, 5.166, 10.111], [0.693, 5.272, 6.787], [6.072, 8.916, 10.585], [4.318, 1.153, 11.22], [3.574, 0.929, 5.994], [9.287, 2.164, 8.586], [5.269, 2.637, 9.361], [3.861, 0.274, 7.47], [1.796, 1.312, 11.836], [2.281, 0.068, 5.482], [0.774, 9.605, 9.214], [4.126, 6.463, 10.919], [0.078, 5.065, 11.99], [9.046, 4.704, 12.505], [1.166, 6.609, 9.601], [8.968, 1.264, 9.928], [6.335, 10.358, 16.422], [2.895, 0.246, 11.225], [7.872, 6.982, 7.534], [10.147, 10.115, 5.432], [5.003, 0.852, 5.196], [4.98, 7.736, 10.36], [0.131, 5.709, 10.509], [0.218, 3.897, 7.452], [5.764, 1.748, 10.623], [1.014, 3.752, 11.985], [9.927, 5.966, 6.016], [1.153, 6.205, 8.015], [6.286, 4.027, 14.108], [7.592, 0.254, 5.206], [3.249, 9.562, 12.2], [3.555, 4.084, 7.96], [7.377, 1.24, 10.294], [4.46, 6.218, 12.46], [6.059, 2.861, 11.812], [0.827, 2.375, 11.14], [6.264, 4.364, 6.201], [5.781, 2.613, 13.459], [9.901, 10.412, 9.658], [2.618, 6.481, 10.314], [4.898, 4.13, 8.873], [6.731, 1.352, 13.859], [6.743, 2.852, 5.751], [3.355, 4.049, 6.334], [9.746, 1.962, 11.199], [0.94, 9.397, 7.584], [4.732, 4.597, 5.646], [8.635, 9.6, 5.733], [7.396, 8.488, 9.678], [4.472, 9.523, 21.988], [5.765, 9.523, 17.811], [8.332, 0.767, 20.126], [5.869, 4.037, 19.255], [9.666, 4.319, 18.543], [7.24, 0.776, 23.748], [1.942, 9.521, 21.782], [0.7, 2.523, 23.37], [7.24, 7.779, 23.76], [8.296, 7.715, 20.192], [7.24, 4.272, 23.754], [4.797, 4.277, 23.797], [1.748, 9.397, 16.153], [4.797, 7.771, 23.799], [4.476, 2.525, 21.983], [5.82, 7.8, 19.681], [5.88, 0.889, 19.609], [8.317, 4.272, 20.159], [3.073, 4.286, 20.038], [6.036, 9.345, 15.184], [5.945, 2.524, 23.377], [9.719, 9.522, 21.991], [4.134, 4.461, 18.101], [2.927, 6.075, 18.226], [4.331, 0.733, 18.393], [4.798, 0.776, 23.799], [7.191, 6.032, 21.799], [5.944, 9.523, 23.38], [0.541, 9.115, 18.006], [3.083, 7.83, 20.032], [7.205, 2.485, 19.696], [0.695, 6.024, 23.373], [1.722, 2.546, 19.601], [1.688, 9.536, 19.694], [8.444, 9.283, 18.239], [3.357, 7.773, 22.268], [5.94, 6.024, 23.38], [0.316, 6.007, 18.087], [0.516, 2.92, 17.944], [8.604, 7.775, 22.282], [0.512, 4.29, 20.057], [7.19, 9.525, 21.795], [6.836, 6.001, 19.532], [4.474, 6.025, 21.98], [10.052, 4.277, 23.801], [8.306, 6.025, 18.198], [1.994, 7.776, 23.746], [3.12, 0.769, 20.144], [9.72, 6.027, 21.987], [1.653, 6.026, 19.76], [7.058, 9.488, 19.638], [0.646, 0.793, 19.603], [3.36, 4.274, 22.265], [3.066, 9.667, 18.104], [3.292, 2.46, 18.122], [1.947, 2.526, 21.782], [3.413, 7.743, 16.314], [1.994, 4.27, 23.739], [4.203, 7.759, 18.175], [3.362, 0.774, 22.265], [8.608, 4.276, 22.28], [10.053, 0.775, 23.8], [9.723, 2.527, 21.987], [0.699, 9.521, 23.372], [0.506, 7.746, 20.092], [8.61, 0.775, 22.277], [1.993, 0.771, 23.736], [5.461, 6.111, 17.82], [9.624, 7.69, 18.613], [1.944, 6.03, 21.786], [10.051, 7.772, 23.804], [7.196, 2.529, 21.793], [8.34, 2.738, 18.021], [6.745, 5.258, 11.964], [7.917, 2.774, 15.534], [1.495, 6.051, 15.841], [5.362, 1.187, 16.648], [0.663, 0.622, 16.183], [4.286, 2.142, 13.788], [3.094, 10.388, 15.1], [4.673, 10.374, 13.657], [7.876, 0.365, 16.307], [6.4, 9.285, 12.092], [5.09, 6.166, 15.032], [9.758, 0.676, 17.798], [8.082, 6.745, 13.874], [3.669, 4.465, 16.18], [8.147, 9.272, 14.001], [2.613, 2.199, 15.525]]}, "structure_after_r2SCAN": {"cell_angstrom": [10.5, 10.5, 29.0], "elements": "O O O O Si O O Si Si Si O O Si O O O O Si Si O O O O O Si Si O Si O O O O O Si Si Si O Si Si Si Si O O O O O O Si O O O O O O O O O O Si Si Si O O Si O O Si O O O Si O O O O O Hf O O Hf O O O O Hf O O O O O O O Hf O Hf O Hf O O Hf O O Hf Hf Hf Hf O Hf Hf O O Hf O O Hf O O O O O O Hf Hf O Hf O O O O O Hf Hf Hf O O Hf O Hf O O Hf O O O O Sr Sr Sr O O O O Ho O O Sr Ho O O Sr Sr", "tags": "10110100000110001001000101100101011111111000110110010101111011101001000121111222212212211111221112221112111221121212212121112112121222221221122211111111111111111", "positions_angstrom": [[0.569, 8.092, 9.776], [8.428, 9.501, 7.343], [1.212, 2.559, 9.548], [0.446, 8.286, 14.93], [6.46, 1.243, 5.866], [0.317, 5.962, 13.264], [7.334, 5.438, 5.583], [0.918, 10.482, 6.38], [5.293, 10.36, 8.111], [8.407, 6.592, 6.042], [3.147, 2.494, 5.949], [9.496, 4.71, 15.235], [9.261, 5.579, 13.919], [2.041, 4.934, 5.919], [6.105, 4.55, 7.833], [6.341, 0.931, 7.459], [5.468, 10.257, 9.704], [0.314, 2.493, 8.193], [7.405, 8.448, 8.038], [2.139, 10.239, 9.809], [0.814, 1.424, 7.103], [8.409, 8.034, 5.211], [5.873, 8.886, 7.65], [4.856, 5.185, 10.077], [0.693, 5.272, 6.787], [6.088, 8.919, 10.568], [4.31, 1.146, 11.175], [3.574, 0.929, 5.994], [9.287, 2.164, 8.586], [5.236, 2.609, 9.284], [3.861, 0.274, 7.47], [1.778, 1.253, 11.826], [2.281, 0.068, 5.482], [0.761, 9.59, 9.213], [4.133, 6.493, 10.862], [0.091, 5.002, 11.952], [9.066, 4.613, 12.47], [1.161, 6.606, 9.593], [8.958, 1.263, 9.921], [6.41, 10.355, 16.119], [2.904, 0.217, 11.2], [7.872, 6.982, 7.534], [10.147, 10.115, 5.432], [5.003, 0.852, 5.196], [4.99, 7.752, 10.285], [0.15, 5.658, 10.481], [0.218, 3.897, 7.452], [5.749, 1.767, 10.572], [1.049, 3.705, 11.98], [9.927, 5.966, 6.016], [1.153, 6.205, 8.015], [6.264, 4.105, 13.954], [7.592, 0.254, 5.206], [3.281, 9.55, 12.183], [3.555, 4.084, 7.96], [7.371, 1.259, 10.281], [4.482, 6.247, 12.389], [5.995, 2.978, 11.664], [0.838, 2.335, 11.126], [6.264, 4.364, 6.201], [5.66, 2.739, 13.299], [9.896, 10.407, 9.663], [2.619, 6.508, 10.282], [4.898, 4.13, 8.873], [6.568, 1.428, 13.625], [6.743, 2.852, 5.751], [3.355, 4.049, 6.334], [9.75, 1.955, 11.191], [0.94, 9.397, 7.584], [4.732, 4.597, 5.646], [8.635, 9.6, 5.733], [7.417, 8.484, 9.667], [4.398, 9.539, 21.593], [5.751, 9.534, 17.465], [8.271, 0.779, 19.732], [5.834, 4.04, 18.827], [9.628, 4.337, 18.077], [7.167, 0.793, 23.353], [1.869, 9.537, 21.387], [0.627, 2.539, 22.975], [7.166, 7.795, 23.365], [8.232, 7.718, 19.799], [7.166, 4.288, 23.359], [4.723, 4.293, 23.402], [1.665, 9.502, 15.824], [4.723, 7.787, 23.404], [4.402, 2.541, 21.588], [5.762, 7.812, 19.319], [5.806, 0.919, 19.224], [8.27, 4.295, 19.735], [3.013, 4.295, 19.642], [6.081, 9.331, 14.909], [5.872, 2.54, 22.982], [9.645, 9.539, 21.596], [4.083, 4.488, 17.734], [2.885, 6.114, 17.871], [4.293, 0.762, 17.95], [4.725, 0.792, 23.404], [7.118, 6.048, 21.404], [5.87, 9.539, 22.985], [0.509, 9.156, 17.619], [3.018, 7.856, 19.67], [7.15, 2.502, 19.304], [0.621, 6.04, 22.978], [1.681, 2.566, 19.198], [1.648, 9.574, 19.321], [8.412, 9.322, 17.894], [3.284, 7.79, 21.873], [5.866, 6.04, 22.985], [0.277, 6.059, 17.696], [0.507, 2.929, 17.524], [8.531, 7.791, 21.886], [0.445, 4.305, 19.62], [7.116, 9.541, 21.4], [6.801, 6.016, 19.138], [4.4, 6.042, 21.585], [9.979, 4.293, 23.406], [8.257, 6.07, 17.795], [1.92, 7.793, 23.351], [3.072, 0.804, 19.736], [9.647, 6.043, 21.592], [1.579, 6.046, 19.374], [6.996, 9.513, 19.272], [0.593, 0.82, 19.226], [3.286, 4.291, 21.87], [3.038, 9.678, 17.765], [3.257, 2.482, 17.705], [1.873, 2.542, 21.387], [3.365, 7.808, 15.972], [1.92, 4.287, 23.344], [4.147, 7.788, 17.85], [3.288, 0.79, 21.87], [8.534, 4.292, 21.885], [9.98, 0.791, 23.404], [9.649, 2.543, 21.592], [0.625, 9.537, 22.977], [0.445, 7.776, 19.708], [8.537, 0.791, 21.882], [1.92, 0.788, 23.341], [5.413, 6.14, 17.45], [9.57, 7.719, 18.241], [1.87, 6.046, 21.391], [9.978, 7.788, 23.409], [7.122, 2.546, 21.398], [8.331, 2.697, 17.649], [6.792, 5.33, 11.864], [7.902, 2.692, 15.218], [1.572, 6.165, 15.55], [5.541, 1.241, 16.345], [0.536, 0.662, 15.786], [4.165, 2.293, 13.602], [3.153, 10.596, 15.059], [4.711, 10.492, 13.577], [7.964, 0.305, 15.929], [6.431, 9.271, 12.06], [5.133, 6.287, 14.814], [9.704, 0.706, 17.475], [8.1, 6.668, 13.793], [3.589, 4.545, 15.835], [8.392, 9.136, 13.94], [2.37, 2.363, 15.18]]}, "notes_on_the_results": {"known_limit": "Where our DFT code holds a lanthanide's 4f shell in the core, it uses pslibrary's PAW files with an added f projector. That projector was set by agreement with VASP, so a repeat in VASP isn't wholly independent. "}, "run_times": ["melt and quench of 2 cells with the learned potential PET-MAD, 64 runs (161 atoms): 2,515 to 6,656 s each on 4 vCPUs (AMD EPYC, Intel Xeon).", "r²SCAN relaxation in our DFT code, 128 runs (161 atoms): 128 to 1,848 s each on 16 vCPUs (AMD EPYC, Intel Xeon).", "HSE06 single point in our DFT code, 4 runs (161 atoms): 502 to 836 s each on 16 vCPUs (AMD EPYC, Intel Xeon)."]}